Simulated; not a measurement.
{"material": "amorphous SiO₂/largely crystalline HfO₂ with an oxide layer of Tc", "family": "dipole layers between amorphous silica and largely crystalline hafnia", "design": {"dopant": "Tc", "codopant": null, "share": 50}, "added_cations_1e14_per_cm2": {"Tc": 7.26}, "method": "Learned potentials made this structure. NEP89 quenched the two films, and PET-MAD relaxed them, and then, with every mass set to 25 u, melted the middle of the stack at 5000 K, held it at 3200 K for 4.5 ps, cooled it to 1400 K in 9 ps and then to 100 K, and relaxed it. r²SCAN at 500 eV (PAW, Γ point, dipole correction) then relaxed it for up to 12 steps, towards 0.12 eV/Å. Atoms tagged 0 stayed where the potentials put them, and those tagged 2 moved as one body. The undoped stacks' and crystalline oxides' values were calculated beforehand in the DFT code, with the same PAW files. A threshold shift is the vacuum step of a blank, which is the same stack with a layer of HfO₂, less this stack's. In trials with Tc alone, no chain of bonds joined the silica to the hafnia in 8 of 11 cells. The shift of such a cell is that of two separate faces with the oxide between them, and not of a bonded gate stack.", "check_against_measurements": "This method missed its check: for six elements, differences between mean shifts were 0.32 V off, where 0.25 was allowed and predicting no change gives 0.44. That supports a large change's direction, and not its size. The other quantities are unchecked. No measured shift was compared for Tc.", "limits": "There is no silicon channel, gate metal or fixed charge, and the layer was put at the interface by hand. The potentials have no explicit long-range electrostatics. PET-MAD's energies favour large dipoles more than r²SCAN's do, so it probably exaggerates differences between layers. The slab's free faces can set its gap. The melt's height is fixed by an assumed volume for each oxide, which the added thickness mostly repeats.", "note": "This is one small glass. Its step scatters from glass to glass by 0.6 to 1.2 V, depending on the layer, so only the mean of many is a prediction. A state's shares are as the DFT code divides it among the atoms, and another division would give other shares.", "zero_of_the_shifts": "The blank only adds HfO₂ to HfO₂, which should shift nothing, yet its vacuum step lies 0.26 ± 0.05 V from that of the stack with no layer, for an unknown cause. So the zero of these shifts is unsure by about that much, and those from the blank were mostly more negative than the measured ones.", "r2SCAN": {"vacuum_step_hafnia_less_silica_eV": -1.304, "slab_gap_eV": 1.169, "highest_filled_state_shares": {"Si": 0.0, "O": 0.94, "Hf": 0.06, "Tc": 0.01}, "lowest_empty_state_shares": {"Si": 0.0, "O": 0.49, "Hf": 0.01, "Tc": 0.5}, "threshold_shift_V": -0.491, "largest_force_left_eV_per_angstrom": 0.575, "dopants": {"Tc": {"effective_coordination_number": 3.92, "oxygen_bond_angstrom": 1.721, "share_of_its_oxygens_on_Si": 0.0, "share_of_its_oxygens_on_Hf": 0.5}}, "Si_O_Si_bridges": 48, "oxygens_on_one_Si": 0, "O_O_bonds": 0}, "structure_from_the_learned_potentials": {"cell_angstrom": [10.5, 10.5, 32.0], "elements": "Si O O Si O O Si O O O O O O O O O O O Si Si O Si O O O O Si Si O O Si O O Si Si O Si O Si Si O O O O Si Si O O O O O O O Si Si O O O Si Si Si O O Si O O O Si O O O Si O O O O Hf O O O O Hf O O O O Hf O O O O O O Hf O Hf O O Hf O O O O Hf Hf Hf Hf Hf O Hf Hf Hf Hf O Hf Hf Hf O Hf O O O O Hf O Hf O O O O O O O O O O Hf O O Hf O Hf O O O O Tc O O O O O O O O O O O O O O O O O O O O Tc O O O O Tc O Tc Tc Tc O Tc Tc", "tags": "001001101000110110010000100110111011001001111000011011011100100101110101111211211112112222121222212212221121211121221122111221112212122211222112111111111111111111111111111111111111", "positions_angstrom": [[9.808, 4.388, 5.828], [6.827, 3.411, 7.621], [9.739, 6.652, 11.887], [0.954, 9.727, 6.275], [6.502, 7.398, 5.279], [4.887, 6.732, 9.709], [2.992, 4.506, 8.987], [2.878, 5.903, 8.184], [8.607, 7.602, 9.607], [0.759, 0.532, 5.289], [5.803, 4.938, 5.831], [9.678, 7.114, 7.283], [5.334, 5.577, 12.041], [4.328, 1.121, 11.379], [9.866, 4.404, 7.442], [3.03, 8.35, 9.029], [6.098, 2.945, 12.016], [4.779, 7.23, 7.116], [6.358, 0.833, 6.263], [8.659, 0.221, 10.993], [8.28, 4.0, 5.433], [10.03, 7.358, 5.72], [0.396, 3.266, 5.335], [7.738, 0.859, 7.162], [6.337, 4.479, 9.916], [0.888, 8.255, 5.594], [6.811, 3.658, 6.025], [9.68, 7.886, 10.814], [2.422, 9.873, 11.075], [4.859, 0.7, 6.979], [10.449, 4.028, 8.881], [3.074, 7.279, 11.476], [3.522, 3.218, 19.523], [3.263, 0.778, 7.413], [5.822, 3.382, 8.859], [3.279, 4.818, 10.567], [3.914, 7.117, 8.459], [10.159, 9.804, 7.297], [5.873, 1.586, 11.131], [6.037, 6.415, 6.474], [4.265, 3.652, 8.44], [2.124, 8.41, 14.272], [5.961, 1.931, 9.548], [1.56, 3.838, 8.79], [4.162, 6.113, 11.038], [0.844, 1.93, 6.14], [7.196, 6.24, 7.633], [6.655, 10.052, 5.282], [10.175, 5.834, 5.153], [4.547, 9.288, 12.933], [10.46, 3.853, 12.005], [2.39, 1.992, 6.703], [0.72, 8.063, 10.309], [2.89, 0.867, 10.639], [7.415, 8.677, 5.676], [9.11, 9.243, 11.491], [9.873, 5.192, 9.86], [3.111, 0.945, 9.028], [9.21, 0.554, 7.809], [8.287, 7.394, 8.051], [0.146, 2.41, 11.211], [6.299, 2.237, 5.418], [8.869, 8.301, 5.032], [2.295, 8.376, 10.492], [10.222, 1.77, 7.34], [7.979, 4.791, 11.899], [7.09, 0.526, 11.389], [6.449, 4.462, 11.531], [7.6, 8.695, 7.319], [8.928, 0.304, 9.384], [2.43, 9.941, 6.943], [9.513, 5.094, 11.458], [9.441, 9.279, 14.65], [4.473, 8.843, 17.783], [5.81, 8.028, 23.071], [6.336, 9.05, 26.957], [5.478, 10.333, 17.157], [9.89, 8.028, 23.57], [2.837, 9.052, 26.959], [0.03, 2.615, 22.188], [7.084, 2.715, 22.626], [7.776, 7.574, 23.05], [6.096, 0.223, 23.276], [4.582, 6.647, 24.954], [2.791, 5.36, 23.405], [5.967, 9.012, 20.47], [4.58, 2.649, 26.531], [9.834, 6.611, 26.916], [1.084, 9.372, 25.145], [2.834, 3.798, 26.968], [8.988, 3.761, 20.478], [6.332, 1.356, 26.901], [6.621, 4.653, 20.43], [2.834, 10.487, 25.425], [1.076, 1.401, 24.946], [6.336, 10.487, 25.429], [4.58, 1.396, 24.945], [4.602, 1.193, 18.181], [9.835, 10.491, 25.432], [9.836, 9.054, 26.963], [9.813, 4.912, 23.286], [4.585, 9.37, 25.14], [8.084, 1.4, 24.949], [4.586, 7.903, 26.535], [4.536, 9.43, 22.283], [7.964, 0.912, 22.759], [1.082, 2.649, 26.536], [4.616, 2.349, 22.876], [6.329, 3.798, 26.958], [1.215, 4.315, 22.66], [8.1, 4.472, 22.108], [0.153, 2.898, 20.102], [8.087, 7.903, 26.536], [6.564, 5.504, 23.355], [6.332, 5.238, 25.434], [2.833, 5.238, 25.441], [4.636, 6.033, 22.835], [4.722, 7.667, 15.079], [1.085, 7.905, 26.54], [9.832, 1.358, 26.906], [7.952, 9.377, 22.034], [3.045, 0.081, 23.256], [0.542, 1.143, 15.85], [9.834, 5.241, 25.442], [8.087, 6.649, 24.953], [1.23, 1.036, 22.675], [9.851, 0.368, 23.345], [4.575, 1.101, 21.325], [8.085, 4.123, 25.148], [8.088, 9.372, 25.143], [6.577, 4.147, 17.704], [2.834, 6.61, 26.912], [8.802, 8.625, 19.643], [2.83, 1.356, 26.896], [1.083, 4.124, 25.153], [6.337, 6.607, 26.906], [4.302, 7.763, 19.437], [5.877, 6.709, 18.694], [4.58, 4.12, 25.143], [8.082, 2.652, 26.535], [9.832, 3.8, 26.968], [3.371, 0.878, 19.715], [7.05, 10.228, 18.472], [1.08, 6.652, 24.958], [1.705, 1.89, 11.147], [6.823, 10.072, 15.596], [1.424, 6.844, 15.096], [10.053, 1.646, 18.47], [7.234, 7.964, 13.703], [8.548, 5.786, 18.626], [4.193, 7.252, 21.365], [8.206, 6.453, 21.595], [2.012, 0.291, 18.078], [3.478, 4.423, 17.153], [10.09, 9.573, 17.348], [4.066, 10.341, 15.446], [10.043, 2.7, 9.721], [9.644, 1.268, 11.771], [4.693, 4.129, 22.171], [1.552, 7.007, 16.769], [2.382, 5.558, 14.61], [1.108, 3.883, 18.271], [1.565, 1.314, 20.611], [0.984, 9.386, 21.945], [3.48, 9.469, 20.363], [2.546, 2.664, 22.987], [8.006, 7.588, 16.318], [0.416, 0.534, 17.411], [3.013, 6.138, 19.142], [10.34, 6.525, 14.671], [8.176, 0.828, 20.626], [2.727, 8.091, 23.424], [6.966, 5.303, 18.861], [0.998, 6.626, 21.887], [3.873, 8.947, 14.418], [7.624, 9.698, 20.101], [1.039, 7.965, 22.922], [1.425, 4.318, 20.715], [2.718, 4.45, 18.637], [7.904, 8.711, 15.059]]}, "structure_after_r2SCAN": {"cell_angstrom": [10.5, 10.5, 32.0], "elements": "Si O O Si O O Si O O O O O O O O O O O Si Si O Si O O O O Si Si O O Si O O Si Si O Si O Si Si O O O O Si Si O O O O O O O Si Si O O O Si Si Si O O Si O O O Si O O O Si O O O O Hf O O O O Hf O O O O Hf O O O O O O Hf O Hf O O Hf O O O O Hf Hf Hf Hf Hf O Hf Hf Hf Hf O Hf Hf Hf O Hf O O O O Hf O Hf O O O O O O O O O O Hf O O Hf O Hf O O O O Tc O O O O O O O O O O O O O O O O O O O O Tc O O O O Tc O Tc Tc Tc O Tc Tc", "tags": "001001101000110110010000100110111011001001111000011011011100100101110101111211211112112222121222212212221121211121221122111221112212122211222112111111111111111111111111111111111111", "positions_angstrom": [[9.808, 4.388, 5.828], [6.827, 3.411, 7.621], [9.73, 6.641, 11.893], [0.954, 9.727, 6.275], [6.502, 7.398, 5.279], [4.888, 6.719, 9.702], [2.992, 4.505, 8.984], [2.878, 5.903, 8.184], [8.614, 7.593, 9.608], [0.759, 0.532, 5.289], [5.803, 4.938, 5.831], [9.678, 7.114, 7.283], [5.341, 5.571, 12.042], [4.342, 1.08, 11.387], [9.866, 4.404, 7.442], [3.034, 8.345, 9.04], [6.09, 2.935, 12.012], [4.779, 7.23, 7.116], [6.358, 0.833, 6.263], [8.672, 0.219, 10.989], [8.28, 4.0, 5.433], [10.03, 7.358, 5.72], [0.396, 3.266, 5.335], [7.738, 0.859, 7.162], [6.337, 4.47, 9.918], [0.888, 8.255, 5.594], [6.811, 3.658, 6.025], [9.686, 7.876, 10.819], [2.434, 9.86, 11.088], [4.859, 0.7, 6.979], [10.454, 4.029, 8.878], [3.095, 7.277, 11.487], [4.511, 2.616, 19.913], [3.263, 0.778, 7.413], [5.821, 3.377, 8.858], [3.283, 4.817, 10.563], [3.914, 7.117, 8.459], [10.159, 9.804, 7.297], [5.875, 1.571, 11.13], [6.037, 6.415, 6.474], [4.265, 3.652, 8.44], [2.815, 7.936, 15.091], [5.954, 1.93, 9.551], [1.562, 3.834, 8.788], [4.17, 6.109, 11.037], [0.844, 1.93, 6.14], [7.196, 6.24, 7.633], [6.655, 10.052, 5.282], [10.175, 5.834, 5.153], [4.838, 8.975, 13.31], [10.473, 3.847, 12.0], [2.39, 1.992, 6.703], [0.73, 8.039, 10.324], [2.901, 0.847, 10.643], [7.415, 8.677, 5.676], [9.126, 9.243, 11.481], [9.882, 5.188, 9.862], [3.122, 0.933, 9.031], [9.21, 0.554, 7.809], [8.287, 7.394, 8.051], [0.161, 2.407, 11.201], [6.299, 2.237, 5.418], [8.869, 8.301, 5.032], [2.303, 8.366, 10.506], [10.222, 1.77, 7.34], [7.985, 4.768, 11.888], [7.106, 0.526, 11.385], [6.449, 4.45, 11.53], [7.6, 8.695, 7.319], [8.93, 0.307, 9.383], [2.43, 9.941, 6.943], [9.52, 5.086, 11.457], [10.244, 9.071, 14.731], [5.642, 8.137, 18.293], [6.909, 7.332, 23.574], [7.466, 8.367, 27.488], [6.518, 9.725, 17.703], [11.016, 7.33, 24.131], [3.968, 8.37, 27.49], [1.136, 1.907, 22.735], [8.202, 2.029, 23.183], [8.904, 6.92, 23.569], [7.208, -0.46, 23.797], [5.713, 5.964, 25.486], [3.906, 4.677, 23.932], [7.094, 8.384, 21.03], [5.711, 1.966, 27.062], [10.964, 5.928, 27.447], [2.215, 8.689, 25.677], [3.965, 3.115, 27.5], [10.06, 3.062, 21.033], [7.462, 0.674, 27.433], [7.698, 3.946, 21.004], [3.965, 9.804, 25.956], [2.207, 0.719, 25.477], [7.467, 9.805, 25.96], [5.711, 0.714, 25.476], [5.547, 0.525, 18.682], [10.966, 9.808, 25.963], [10.966, 8.372, 27.495], [10.946, 4.21, 23.824], [5.716, 8.687, 25.671], [9.215, 0.718, 25.481], [5.716, 7.22, 27.066], [5.658, 8.748, 22.816], [9.089, 0.234, 23.306], [2.212, 1.966, 27.067], [5.742, 1.656, 23.412], [7.46, 3.115, 27.49], [2.345, 3.612, 23.181], [9.221, 3.807, 22.667], [1.199, 2.177, 20.653], [9.218, 7.221, 27.067], [7.682, 4.825, 23.886], [7.463, 4.555, 25.966], [3.964, 4.556, 25.972], [5.751, 5.342, 23.345], [5.514, 7.101, 15.132], [2.216, 7.223, 27.072], [10.963, 0.676, 27.437], [9.093, 8.705, 22.554], [4.179, -0.595, 23.786], [1.871, 0.617, 16.518], [10.965, 4.558, 25.973], [9.218, 5.967, 25.485], [2.342, 0.338, 23.227], [10.973, -0.332, 23.889], [5.674, 0.436, 21.83], [9.216, 3.441, 25.68], [9.219, 8.689, 25.674], [7.262, 3.237, 18.355], [3.965, 5.928, 27.443], [9.856, 8.002, 20.122], [3.961, 0.673, 27.428], [2.214, 3.442, 25.685], [7.468, 5.925, 27.437], [5.199, 7.034, 19.91], [6.736, 5.868, 19.241], [5.71, 3.438, 25.675], [9.213, 1.969, 27.067], [10.962, 3.118, 27.499], [4.43, 0.169, 20.283], [8.097, 9.639, 19.01], [2.211, 5.969, 25.489], [1.715, 1.882, 11.128], [7.806, 9.849, 16.09], [2.023, 6.222, 15.352], [11.159, 0.791, 19.061], [7.807, 8.094, 13.863], [9.369, 4.891, 18.91], [5.366, 6.467, 21.785], [9.343, 5.774, 22.143], [3.041, -0.643, 18.711], [4.258, 3.819, 17.542], [11.169, 8.888, 17.556], [5.027, 9.683, 15.986], [10.045, 2.702, 9.718], [9.655, 1.27, 11.764], [5.799, 3.432, 22.715], [1.928, 5.906, 16.996], [3.015, 5.086, 14.623], [1.995, 3.161, 18.8], [2.657, 0.625, 21.149], [2.119, 8.692, 22.518], [4.568, 8.762, 20.922], [3.659, 1.971, 23.514], [8.838, 7.23, 16.267], [1.54, -0.224, 17.932], [3.821, 5.522, 19.546], [11.004, 6.12, 14.661], [9.301, 0.186, 21.18], [3.907, 7.385, 23.906], [7.82, 4.46, 19.365], [2.108, 5.962, 22.415], [4.576, 8.45, 14.861], [8.698, 9.087, 20.62], [2.176, 7.263, 23.486], [2.479, 3.612, 21.228], [3.597, 3.795, 19.074], [8.712, 8.546, 15.215]]}, "run_times": ["melt and quench of 2 cells with the learned potential PET-MAD, 64 runs (180 atoms): 2,883 to 8,793 s each on 4 vCPUs (AMD EPYC, Intel Xeon).", "r²SCAN relaxation, 114 runs (180 atoms): 167 to 1,161 s each on 16 vCPUs (AMD EPYC, Intel Xeon).", "HSE06 single point, 4 runs (180 atoms): 916 to 1,909 s each on 16 vCPUs (AMD EPYC, Intel Xeon).", "r²SCAN relaxation (180 atoms): 895 s on 16 vCPUs (AMD EPYC)."]}